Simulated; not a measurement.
{"formula": "Ba3Ru(CN)3", "space_group": "P6_3/m", "property": "relaxed structure and formation energy", "method": {"name": "r²SCAN", "program": "dft", "known_error": "On compounds other than oxides and halides in our tests, it missed measured formation enthalpies by 0.06 eV per atom and volumes by 1.6% on average. Its competing phases and elements may have used any of our builds. Put on one zero, their energies agreed within 0.13 meV per atom in nine of ten, but about one magnetic run in fifty ended in another state."}, "notes": ["A learned potential took the relaxation's first steps, and DFT finished it. No distortion of lower symmetry was looked for, except any that an order of spins or orbitals brings, so the crystal may be unstable against one.", "The hull is built from a list of measured and predicted phases of these elements, in the same method. Most of those were relaxed by a learned potential and then loosely by DFT, which in a few left the potential's cell as it was.", "In our tests the cohesive energies of 22 transition metals missed by 0.4 eV per atom on average, and a compound carries its elements' errors in proportion.", "The states at the Fermi level are averaged over about 0.1 eV.", "The formation energy is relative to bcc Ba, hcp Ru, graphite and N₂ molecules.", "Our list of phases has no other structure of this formula, so none was compared."], "structure": {"cell": {"a": 9.286, "c": 5.777}, "sites": [["Ba", "6h", 0.3827, 0.0745, 0.25], ["Ru", "2c", "1/3", "2/3", 0.25], ["C", "6h", 0.1455, 0.697, 0.25], ["N", "6h", 0.0234, 0.716, 0.25]], "relaxed_in": "r²SCAN", "before_relaxation": {"source": "a guess, made by putting other elements into another crystal's structure, and relaxing or resizing it with learned potentials", "space_group": "P6_3/m", "cell": {"a": 9.269, "c": 5.804}, "sites": [["Ba", "6h", 0.3864, 0.0727, 0.25], ["Ru", "2c", "1/3", "2/3", 0.25], ["C", "6h", 0.1452, 0.6963, 0.25], ["N", "6h", 0.0188, 0.7088, 0.25]]}}, "values": {"formation_energy_eV_per_atom": -0.697, "energy_above_hull_meV_per_atom": 0, "cohesive_energy_eV_per_atom": 5.66, "band_gap_eV": 0.0, "states_at_fermi_level_per_eV_per_atom": 0.21, "unenhanced_sommerfeld_coefficient_mJ_per_K2_per_mol_of_atoms": 0.49, "density_g_per_cm3": 4.55, "volume_Å3_per_atom": 21.57, "magnetic_order": "none", "dimensions_of_bonding": 3, "is_polar": false, "nearest_neighbours_Å": {"C–N": 1.23, "Ru–C": 1.9, "Ba–N": 2.74}, "neighbours": {"Ba": "5 N (3 at 2.74 to 2.95 and 2 at 3.33 to 3.42 Å) and 4 C (2 at 2.96, 1 at 3.07 and 1 at 3.14 Å)", "Ru": "3 C at 1.90 Å [RuC₃ trigonal plane]", "C": "1 N at 1.23 Å, 1 Ru at 1.90 Å (N–C–Ru 180°) and 4 Ba (2 at 2.96, 1 at 3.07 and 1 at 3.14 Å)", "N": "1 C at 1.23 Å and 5 Ba (3 at 2.74 to 2.95 and 2 at 3.33 to 3.42 Å)"}, "shortest_distances_of_other_pairs_Å": {"Ba–Ru": 3.58}, "lowest_mixture_of_other_formulas": [{"formula": "BaCN2", "space_group": "I4/mcm", "share_of_atoms": 0.565, "formation_energy_eV_per_atom": -0.941, "structure_is_from": "our own calculations"}, {"formula": "Ba2C3", "space_group": "C2/m", "share_of_atoms": 0.265, "formation_energy_eV_per_atom": -0.136, "structure_is_from": "our own calculations"}, {"formula": "Ru", "share_of_atoms": 0.1}, {"formula": "Ba3N", "space_group": "P6_3/mcm", "share_of_atoms": 0.071, "formation_energy_eV_per_atom": -0.453, "structure_is_from": "the Materials Project"}], "energy_above_that_mixture_meV_per_atom": -98}, "notes_on_the_results": {"notes": ["Through its 5 N, Ba shares edges with 6 Ba, and corners with 8 Ba (Ba–N–Ba 90 to 156°). That count leaves out Ru and C.", "The relaxed crystal is itself among the listed phases, one built by analogy with a form of Ba₃IrC₃N₃.", "No moments survive from a start with parallel spins.", "It has no gap, as the valence and conduction bands overlap, by at least 0.66 eV."]}, "run_times": {"relaxation_and_ground_state": ["The learned potential PET-MAD, first guess at the structure, which DFT may not use (20 atoms): 13 s on 4 vCPUs (Intel Xeon).", "r²SCAN single point, 2 runs (20 atoms): 14 s (96 k-points, light settings) and 32 s (36 k-points, spin-polarised) on 4 vCPUs (AMD EPYC).", "r²SCAN single point, 2 runs (20 atoms): 8 s (96 k-points, spin-polarised, light settings) and 9 s (243 k-points) on 16 vCPUs (AMD EPYC).", "r²SCAN relaxation (20 atoms, 112 k-points, 5 steps): 11 s on 16 vCPUs (AMD EPYC).", "r²SCAN single point with band energies, 3 runs (20 atoms, 175 k-points): from 11 s (bands at 18 k-points) to 29 s (bands at 239 k-points) on 16 vCPUs (AMD EPYC), summing to 57 s.", "Together these used 27 vCPU-minutes."]}}